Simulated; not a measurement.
{"material": "amorphous Hf₅₈La₂₈Si₈Ba₆ oxynitride with 14% N", "nominal_atomic_percent": {"Ba": 2.24, "Hf": 21.62, "La": 10.44, "N": 8.78, "O": 53.94, "Si": 2.98}, "how_its_cells_were_made": "The learned potential PET-MAD-S 1.6 cooled 6 melts of about 101 atoms (starting temperature 4400 to 4500 K) at 97 to 99 K/ps, with its pressure corrected to DFT's, to 45% of their starting temperature, and then to 300 K in a few ps. VASP, in r²SCAN+rVV10 without spin, then relaxed each glass's atoms and volume at 0 K. Springs kept the hot anions from pairing. So fast a quench leaves more disorder than a real glass has, and the composition may really crystallise or unmix.", "cell": "Number 6 of 6. One cell's values scatter about the glass's.", "atoms_in_the_cell": {"Ba": 2, "Hf": 22, "La": 11, "N": 9, "O": 55, "Si": 3}, "structure": {"method": "A learned potential's quench, last relaxed in r²SCAN+rVV10 by our DFT code.", "cubic_cell_side_angstrom": 11.391, "positions_angstrom": {"Ba": [[9.09, 2.52, 5.03], [1.89, 2.32, 3.28]], "Hf": [[5.78, 2.08, 9.13], [6.27, 9.77, 5.24], [4.98, 7.79, 7.92], [6.19, 6.33, 5.35], [5.6, 3.25, 5.9], [2.18, 11.02, 0.79], [3.22, 5.74, 5.14], [4.09, 7.72, 11.08], [10.53, 8.16, 1.2], [9.28, 8.52, 4.71], [0.23, 6.01, 3.95], [6.4, 5.18, 10.42], [0.3, 4.08, 7.23], [8.7, 5.43, 2.38], [8.14, 10.55, 1.82], [5.28, 10.88, 0.1], [2.64, 2.2, 6.53], [9.31, 2.16, 8.86], [11.14, 10.74, 2.98], [1.4, 2.11, 10.26], [0.11, 0.16, 6.2], [7.37, 2.62, 0.86]], "La": [[10.49, 2.57, 1.02], [3.03, 8.65, 3.12], [8.74, 5.88, 7.5], [3.4, 4.83, 8.61], [3.23, 10.53, 8.3], [7.64, 8.35, 10.43], [0.72, 8.07, 6.96], [1.63, 5.39, 1.12], [5.31, 0.82, 3.28], [5.21, 5.51, 2.24], [10.85, 10.42, 9.76]], "N": [[9.68, 9.28, 2.8], [3.69, 9.59, 0.63], [6.77, 0.72, 1.25], [5.69, 3.04, 11.14], [9.86, 0.62, 7.41], [3.96, 0.99, 1.03], [9.81, 3.73, 7.79], [4.41, 6.18, 6.73], [7.44, 1.28, 8.3]], "O": [[3.46, 6.92, 1.48], [6.59, 2.0, 4.9], [0.23, 8.17, 9.31], [1.86, 0.05, 10.15], [2.36, 6.62, 10.38], [10.84, 1.47, 10.03], [3.86, 2.24, 4.95], [5.27, 8.94, 9.79], [4.86, 6.35, 9.51], [0.61, 2.37, 6.06], [1.79, 7.21, 4.96], [2.98, 8.31, 8.16], [9.83, 7.77, 6.5], [11.16, 5.33, 5.81], [4.92, 0.35, 9.71], [11.05, 0.91, 4.21], [6.71, 9.55, 0.76], [9.36, 9.45, 0.07], [7.14, 4.63, 6.07], [0.76, 5.74, 8.56], [8.94, 6.91, 1.13], [7.14, 5.76, 3.54], [8.57, 3.25, 2.43], [9.66, 6.72, 3.91], [3.65, 3.71, 1.5], [5.07, 9.53, 6.85], [7.2, 4.77, 0.97], [8.51, 10.13, 8.87], [2.42, 4.33, 6.42], [7.96, 6.06, 9.69], [4.46, 2.35, 7.53], [1.97, 4.94, 3.57], [6.8, 7.24, 7.14], [7.25, 10.72, 3.63], [5.81, 6.81, 0.27], [11.34, 6.58, 11.25], [1.15, 1.45, 0.94], [4.65, 10.18, 4.08], [2.23, 0.3, 6.37], [8.62, 2.7, 10.77], [5.97, 4.08, 8.71], [9.8, 0.43, 1.81], [0.67, 7.38, 2.45], [4.92, 4.59, 4.57], [1.67, 2.83, 8.38], [1.82, 10.8, 2.85], [7.26, 8.13, 4.76], [11.05, 9.84, 5.06], [10.82, 4.72, 2.52], [0.45, 9.83, 0.85], [0.69, 10.24, 7.69], [7.75, 10.61, 6.31], [4.58, 7.05, 4.1], [3.3, 2.87, 10.39], [0.68, 3.76, 11.13]], "Si": [[4.15, 2.59, 0.39], [0.78, 6.78, 9.87], [8.31, 11.25, 7.7]]}}, "density": {"method": "The volume that VASP's r²SCAN+rVV10 gave after the learned potential's quench.", "known_error": "It was 4% from the measured density (root mean square) in 45 oxide glasses and dense films.", "g_per_cm3": 7.66}, "thermal_conductivity": {"method": "Calculated by the harmonic theory of Allen and Feldman, in r²SCAN+rVV10 without spin, by our plane-wave PAW DFT code. That relaxed the cell's atoms again at its volume, to 0.003 eV/Å, and found its force constants by perturbation theory, at 500 eV and Γ. They were interpolated to 4×4×4 wavevectors, with the long-ranged forces of the Born charges. A mode's diffusivity sums its couplings to the others by the heat flux, and we gave that sum's delta function a Gaussian's standard deviation of 0.99 meV, which is four spacings of the lower half of the modes. The modes have Bose–Einstein statistics, and the structure is frozen at every temperature. Anharmonicity, the long free paths of sound waves, any electrons' heat and a film's interfaces are left out.", "known_error": "It usually reads low, and it failed its check on films. For about 55 bulk oxide glasses at room temperature, it gave a median 0.8 of the measured value, and 0.65 to 1.1 for eight in ten. About a quarter of those were measured as diffusivities, which we multiplied by our own heat capacities. For 19 oxide and nitride films the median was 0.8 too, but that range was 0.5 to 1.6, and it predicted the changes between one laboratory's films no better than assuming none. In–Zn and In–Ga–Zn oxides read 0.45 to 0.75, and no oxide of Hf or Zr could be checked. Other temperatures are nearly unchecked, and the cold values can be much lower still, as Si₃N₄'s was at 100 K.", "at_300_k_w_per_m_k": 0.725, "along_x_y_and_z_at_300_k_w_per_m_k": [0.748, 0.694, 0.734], "by_temperature_w_per_m_k": {"100 K": 0.396, "150 K": 0.522, "200 K": 0.614, "250 K": 0.68, "300 K": 0.725, "400 K": 0.782, "500 K": 0.813, "600 K": 0.831}}, "dielectric_response": {"method": "Perturbation theory in r²SCAN+rVV10 by our DFT code, on a shifted 2×2×2 mesh, with the ions' part from the harmonic modes at Γ. One soft mode can dominate that part in a cell.", "known_error": "These weren't themselves checked against measurements. In 356 oxide cells both constants were a median 2% above those of a method in VASP, whose static constant erred by about 25% against measured oxides. That one was 1.6 to 1.8 times too high for five of nine films with much La or Zr, and only 0.4 to 0.6 of the four highest measured constants, those of Nb₂O₅, SrTa₂O₆, LaLuO₃ and a bismuth borate.", "electronic_dielectric_constant": 4.37, "static_dielectric_constant": 19.7, "mean_born_charges_e": {"Ba": 2.84, "Hf": 4.7, "La": 4.19, "N": -3.01, "O": -2.52, "Si": 3.43}}, "run_times": ["r²SCAN+rVV10 relaxation, perturbation theory with a field and Allen–Feldman sums in our DFT code (102 atoms): 979 s on 16 vCPUs (AMD EPYC)."]}